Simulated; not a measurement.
{"formula": "C12H16N6O10", "space_group": "P-1", "property": "band gap under pressure", "method": {"name": "r²SCAN+rVV10, from cells of slightly less and more volume with the shape and atoms relaxed, at 0 K", "program": "dft", "known_error": "In our tests of r²SCAN on nine mostly stiff crystals without moments, the gap's dE/d ln V was on average 1.0 eV from the measured one and its dE/dP 7 meV per GPa, though a soft crystal's error per GPa can be many times that."}, "notes": ["Its molecules, chains or layers are only weakly bound to one another, so the modulus, and any slope per GPa, is rough.", "The remaining notes are on the crystal's structure and ground state.", "In a crystal of molecules, the gap in r²SCAN+rVV10 was typically 35 to 45% narrower than by G₀W₀ in our tests."], "caution": "Some of these results are doubtful; see the notes after them.", "values": {"gap_slope_with_pressure_meV_per_GPa": -16.4, "gap_slope_with_log_volume_eV": 0.38, "least_direct_gap_slope_with_log_volume_eV": null, "hydrostatic_bulk_modulus_GPa": 23.1}, "structure": {"cell": {"a": 5.161, "b": 6.447, "c": 12.209, "alpha": 102.06, "beta": 95.2, "gamma": 110.09}, "sites": [["C", "2i", 0.0159, 0.3861, 0.2134], ["C", "2i", 0.1093, 0.3197, 0.1132], ["C", "2i", 0.1425, 0.4532, 0.7702], ["C", "2i", 0.25, 0.1714, 0.1114], ["C", "2i", 0.2785, 0.0938, 0.2082], ["C", "2i", 0.4194, 0.9295, 0.2212], ["H", "2i", 0.0755, 0.3834, 0.04], ["H", "2i", 0.2097, 0.0869, 0.4326], ["H", "2i", 0.2414, 0.1671, 0.5785], ["H", "2i", 0.2072, 0.8929, 0.5113], ["H", "2i", 0.2053, 0.5508, 0.4418], ["H", "2i", 0.266, 0.601, 0.5734], ["H", "2i", 0.3356, 0.1167, 0.0378], ["H", "2i", 0.3593, 0.2355, 0.8516], ["O", "2i", 0.1825, 0.374, 0.8539], ["O", "2i", 0.2216, 0.4162, 0.6771], ["O", "2i", 0.3049, 0.6727, 0.5105], ["O", "2i", 0.425, 0.8646, 0.3077], ["O", "2i", 0.4692, 0.1308, 0.8665], ["N", "2i", 0.0599, 0.3114, 0.3047], ["N", "2i", 0.1498, 0.0339, 0.5057], ["N", "2i", 0.1843, 0.1646, 0.3014]], "relaxed_in": "r²SCAN+rVV10", "starting_structure": "a measured one from the Crystallography Open Database"}, "ground_state": {"method": "r²SCAN+rVV10", "program": "dft", "energy_above_hull_meV_per_atom": 217, "band_gap_eV": 2.81, "magnetic_order": "none"}, "notes_on_the_results": {"notes": ["With 2% less and more volume (steps of 0.02 in ln V), and the shape and atoms relaxed, the pressure changes by +0.50 and −0.42 GPa, which is a bulk modulus of 23.1 GPa. Each 1% of volume changes a by 0.32%, b by 0.11% and c by 0.30%, and the angles too.", "The r²SCAN+rVV10 gap changes by −6 meV when squeezed and by +9 meV when stretched, so dE/d ln V is 0.38 eV and dE/dP is −16.4 meV per GPa.", "The least direct gap changes by −44 meV when squeezed and by +22 meV when stretched. Those make no single slope. The squeezed side alone gives a dE/d ln V of 2.20 eV and the stretched side 1.09, and neither counts as a result.", "A slope of under 1 eV in the volume is within the method's error, so even its sign is unsure.", "The remaining notes are on the crystal's structure and ground state.", "Its volume ends 5% smaller than in the measured structure from which it began. The calculation leaves out thermal and zero-point expansion."]}, "run_times": {"this_property": ["r²SCAN+rVV10 relaxation in a fixed cell, 11 runs (44 atoms, 120 k-points): from 33 s (2 steps) to 1.9 min (9 steps) on 16 vCPUs, summing to 12 min.", "r²SCAN+rVV10 single point with band energies, 3 runs (44 atoms, 30 k-points): from 6 s (bands at 55 k-points) to 16 s (bands at 56 k-points) on 16 vCPUs, summing to 36 s.", "Together these used 3.2 vCPU-hours."]}}